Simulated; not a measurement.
{"formula": "K2ZnCr4O14·2H2O", "space_group": "P-1", "property": "Seebeck coefficient against doping and temperature", "of": {"carriers": "holes"}, "method": {"name": "Boltzmann equation at a constant relaxation time, on r²SCAN's bands with spin–orbit coupling", "program": "The DFT code and BoltzTraP2 26.3.1", "known_error": "In our only tests with gaps over 1 eV in r²SCAN, on three oxides and TiCoSb, whose gaps reach 2.2 eV, it fell short of all 14 measured coefficients, typically by a third."}, "notes": ["BoltzTraP2 interpolated the bands from 76 k-points that symmetry leaves distinct, and misses further points near the edges by about 2 meV.", "Each mass is that of one parabolic band with as many holes and the same conductivity or Seebeck coefficient.", "The values without an axis are for grains of all orientations side by side. In so low a symmetry the axes are the conductivity's principal ones, which are found anew at each doping and temperature.", "While one sign of carrier conducts, the coefficient depends on how the relaxation time changes with energy, and not on its length. The second set of values has scattering in proportion to the density of states, which in doped crystals missed measurements by more, nearly always falling short, and sometimes had the wrong sign.", "Doping only moves the Fermi level in the static crystal's bands, which is crude at 10²¹ per cm³. Phonon drag and polarons are left out, and whether the crystal can be so doped or so heated isn't calculated.", "The remaining notes are on the crystal's structure and ground state.", "In a chromate or an alkali metal's vanadate, the gap in r²SCAN can be too wide, as four were by 15 to 23% in our tests."], "caution": "Some of these results are doubtful; see the notes after them.", "structure": {"cell": {"a": 6.731, "b": 7.709, "c": 7.868, "alpha": 88.41, "beta": 80.95, "gamma": 64.11}, "sites": [["K", "2i", 0.2953, 0.2568, 0.3266], ["Zn", "1a", 0, 0, 0], ["Cr", "2i", 0.2552, 0.7972, 0.3388], ["Cr", "2i", 0.2776, 0.4964, 0.8408], ["O", "2i", 0.0291, 0.788, 0.4264], ["O", "2i", 0.151, 0.478, 0.6924], ["O", "2i", 0.166, 0.7132, 0.9259], ["O", "2i", 0.2045, 0.9516, 0.1863], ["O", "2i", 0.2426, 0.0475, 0.8323], ["O", "2i", 0.2815, 0.3407, 0.9831], ["O", "2i", 0.37, 0.8565, 0.4748], ["O", "2i", 0.4418, 0.5628, 0.2516], ["H", "2i", 0.1813, 0.0995, 0.7276], ["H", "2i", 0.2595, 0.1525, 0.8872]], "relaxed_in": "r²SCAN", "starting_structure": "a measured one from the Crystallography Open Database"}, "values": {"net_doping_per_cm3": [1e+18, 1e+19, 1e+20, 1e+21], "seebeck_coefficient_microvolt_per_K": {"300 K": [751, 552, 354, 158], "600 K": [813, 615, 416, 219], "900 K": [842, 643, 445, 246]}, "seebeck_coefficient_with_scattering_by_density_of_states_microvolt_per_K": {"300 K": [730, 532, 337, 169], "600 K": [816, 617, 419, 224], "900 K": [836, 637, 439, 239]}, "seebeck_coefficient_by_axis_microvolt_per_K": {"best conducting": {"300 K": [764, 566, 367, 172], "600 K": [825, 626, 428, 231], "900 K": [844, 646, 447, 247]}, "second": {"300 K": [729, 531, 333, 139], "600 K": [794, 595, 397, 199], "900 K": [837, 639, 440, 244]}, "third": {"300 K": [742, 544, 345, 140], "600 K": [795, 597, 398, 201], "900 K": [837, 639, 440, 244]}}, "conductivity_over_relaxation_time_1e18_per_ohm_m_s": {"300 K": [0.0016, 0.016, 0.15, 1.3], "600 K": [0.001, 0.01, 0.1, 0.93], "900 K": [0.00079, 0.0079, 0.079, 0.75]}, "conductivity_over_relaxation_time_by_axis_1e18_per_ohm_m_s": {"best conducting": {"300 K": [0.0026, 0.026, 0.26, 2.2], "600 K": [0.0019, 0.019, 0.18, 1.8], "900 K": [0.0015, 0.015, 0.15, 1.5]}, "second": {"300 K": [0.0012, 0.012, 0.12, 0.93], "600 K": [0.00066, 0.0066, 0.065, 0.58], "900 K": [0.00049, 0.0049, 0.048, 0.45]}, "third": {"300 K": [0.00089, 0.0089, 0.087, 0.7], "600 K": [0.0005, 0.005, 0.049, 0.44], "900 K": [0.00037, 0.0037, 0.037, 0.34]}}, "fermi_level_below_the_valence_band_top_eV": {"300 K": [-0.18, -0.12, -0.06, 0.01], "600 K": [-0.41, -0.29, -0.17, -0.04], "900 K": [-0.64, -0.46, -0.29, -0.1]}, "conductivity_mass_in_electron_masses": {"300 K": [18, 18, 18, 22], "600 K": [28, 28, 28, 30], "900 K": [36, 36, 36, 38]}, "seebeck_mass_in_electron_masses": {"300 K": [7.3, 7.3, 7.3, 6.6], "600 K": [5.9, 5.9, 5.9, 5.7], "900 K": [4.9, 4.9, 4.9, 4.7]}, "highest_power_factor_over_relaxation_time_1e10_W_per_m_K2_s": {"300 K": 3.4, "600 K": 4.5, "900 K": 4.5}, "doping_at_that_power_factor_per_cm3": {"300 K": 6e+20, "600 K": 1e+21, "900 K": 1e+21}, "seebeck_coefficient_at_that_power_factor_microvolt_per_K": {"300 K": 197, "600 K": 219, "900 K": 246}, "gap_of_these_bands_eV": 2.89}, "ground_state": {"method": "r²SCAN", "program": "dft", "energy_above_hull_meV_per_atom": 0, "magnetic_order": "none"}, "notes_on_the_results": {"notes": ["The holes are so heavy that they may hop rather than move in bands, which the calculation assumes.", "The bands have a gap of 2.89 eV, against a gap of 2.89 eV without spin–orbit coupling.", "Within 0.3 eV of their top, the valence bands have maxima at the zone-boundary point k = (0.5, 0.5, 0.5) (one valley), at the zone-boundary point k = (0.5, 0.5, 0) (one valley, 0.08 eV lower) and at the zone-boundary point k = (0.5, 0, 0.5) (one valley, 0.20 eV lower). Here k is in the reciprocal axes of the conventional cell. Valleys with a barrier of under 15 meV between them count as one.", "The highest power factor is sought among the dopings of 10¹⁷ to 10²¹ per cm³ that give the coefficient the carriers' own sign, and leave the Fermi level within 0.5 eV of the gap. At 600 and 900 K it is still rising at one of those limits."]}, "run_times": {"this_property": ["r²SCAN+SOC single point with band energies, 2 runs (27 atoms, 36 k-points): 36 s (bands at 54 k-points) and 46 s (bands at 62 k-points) on 16 vCPUs (AMD EPYC).", "BoltzTraP2, band interpolation and Boltzmann transport (27 atoms, 21 bands, 76 irreducible k-points): 4 s on 4 vCPUs (Intel Xeon).", "BoltzTraP2, band interpolation and search for valleys (27 atoms, 21 bands, 76 irreducible k-points): 2 s on 4 vCPUs (Intel Xeon).", "Together these used 22 vCPU-minutes."]}}